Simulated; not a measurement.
{"formula": "Y5Nb2O12", "space_group": "C2/m", "property": "Raman spectrum", "method": {"name": "harmonic modes at Γ, from force constants by displacements in r²SCAN, and Raman tensors by perturbation theory in PBEsol, with Placzek's formula for a powder's areas at 532 nm and 300 K, off resonance", "program": "The DFT code, with our own scripts for the modes, their symmetries and their areas", "known_error": "In our tests on 11 magnets with a gap, ten of them with a U, half of 62 measured Raman lines were met within 1.2%, and nine in ten within 3.8%."}, "notes": ["Strongest means of largest area. Widths aren't calculated, and a narrow line may stand taller.", "At third order the DFT code takes a magnet only in a GGA without a U, whose gap is usually far too narrow, and the response may then be several times too large. So the lines' areas, the permittivity and any longitudinal frequency are unsettled, and nothing that rests on them counts as a value.", "Only a few kinds of bond are examined in naming a mode's motion, so it may also stretch others.", "The magnetic order has less symmetry than the atoms, and the modes are averaged over its domains, so any splitting that it causes is left out.", "Scattering by magnons is left out.", "The remaining notes are on the crystal's structure and ground state.", "r²SCAN can choose the wrong magnetic order, or give one to a crystal that really has none."], "caution": "Some of these results are doubtful; see the notes after them.", "structure": {"cell": {"a": 12.322, "b": 5.88, "c": 7.391, "beta": 107.58}, "sites": [["Y", "2a", 0, 0, 0], ["Y", "4i", 0.3021, 0, 0.1372], ["Y", "4i", 0.3095, 0, 0.6753], ["Nb", "4h", 0, 0.2369, 0.5], ["O", "4i", 0.0007, 0, 0.3043], ["O", "4i", 0.4993, 0, 0.6903], ["O", "8j", 0.1541, 0.2509, 0.074], ["O", "8j", 0.1652, 0.2652, 0.5846]], "relaxed_in": "r²SCAN", "starting_structure": "a calculated one from the Alexandria database"}, "values": {"lines_allowed_by_symmetry": 27, "strongest_line_cm-1": null, "strongest_line_percent_of_area": null, "strongest_line_efficiency_1e-9_per_cm_per_sr": null, "total_efficiency_1e-9_per_cm_per_sr": null, "lines": [{"frequency_cm-1": 117, "symmetry": "Bg", "area_percent_of_strongest": null, "kinetic_energy_and_motion": "Nb 49%, Y 46%"}, {"frequency_cm-1": 136, "symmetry": "Ag", "area_percent_of_strongest": null, "kinetic_energy_and_motion": "Y 95%"}, {"frequency_cm-1": 152, "symmetry": "Bg", "area_percent_of_strongest": null, "kinetic_energy_and_motion": "Nb 66%, Y 29%"}, {"frequency_cm-1": 176, "symmetry": "Ag", "area_percent_of_strongest": null, "kinetic_energy_and_motion": "Y 97%"}, {"frequency_cm-1": 187, "symmetry": "Ag", "area_percent_of_strongest": null, "kinetic_energy_and_motion": "Y 78%, O 18%"}, {"frequency_cm-1": 191, "symmetry": "Bg", "area_percent_of_strongest": null, "kinetic_energy_and_motion": "Y 48%, Nb 38%"}, {"frequency_cm-1": 200, "symmetry": "Ag", "area_percent_of_strongest": null, "kinetic_energy_and_motion": "O 65%, Y 32%"}, {"frequency_cm-1": 247, "symmetry": "Bg", "area_percent_of_strongest": null, "kinetic_energy_and_motion": "O 74%, Y 19%"}, {"frequency_cm-1": 247, "symmetry": "Ag", "area_percent_of_strongest": null, "kinetic_energy_and_motion": "Y 60%, O 25%"}, {"frequency_cm-1": 267, "symmetry": "Bg", "area_percent_of_strongest": null, "kinetic_energy_and_motion": "O 64%, Y 31%"}, {"frequency_cm-1": 289, "symmetry": "Ag", "area_percent_of_strongest": null, "kinetic_energy_and_motion": "Nb 48%, O 31%, Y 21%"}, {"frequency_cm-1": 304, "symmetry": "Bg", "area_percent_of_strongest": null, "kinetic_energy_and_motion": "O 77%"}, {"frequency_cm-1": 333, "symmetry": "Bg", "area_percent_of_strongest": null, "kinetic_energy_and_motion": "O 79%"}, {"frequency_cm-1": 354, "symmetry": "Ag", "area_percent_of_strongest": null, "kinetic_energy_and_motion": "O 93%"}, {"frequency_cm-1": 374, "symmetry": "Bg", "area_percent_of_strongest": null, "kinetic_energy_and_motion": "O 99%"}, {"frequency_cm-1": 376, "symmetry": "Ag", "area_percent_of_strongest": null, "kinetic_energy_and_motion": "O 93%"}, {"frequency_cm-1": 398, "symmetry": "Bg", "area_percent_of_strongest": null, "kinetic_energy_and_motion": "O 99%"}, {"frequency_cm-1": 417, "symmetry": "Ag", "area_percent_of_strongest": null, "kinetic_energy_and_motion": "O 89%"}, {"frequency_cm-1": 442, "symmetry": "Ag", "area_percent_of_strongest": null, "kinetic_energy_and_motion": "O 98%"}, {"frequency_cm-1": 459, "symmetry": "Bg", "area_percent_of_strongest": null, "kinetic_energy_and_motion": "O 99%; stretches Nb–O"}, {"frequency_cm-1": 465, "symmetry": "Bg", "area_percent_of_strongest": null, "kinetic_energy_and_motion": "O 98%; stretches Nb–O"}, {"frequency_cm-1": 488, "symmetry": "Ag", "area_percent_of_strongest": null, "kinetic_energy_and_motion": "O 99%"}, {"frequency_cm-1": 511, "symmetry": "Ag", "area_percent_of_strongest": null, "kinetic_energy_and_motion": "O 87%; stretches Nb–O"}, {"frequency_cm-1": 529, "symmetry": "Ag", "area_percent_of_strongest": null, "kinetic_energy_and_motion": "O 99%"}, {"frequency_cm-1": 591, "symmetry": "Bg", "area_percent_of_strongest": null, "kinetic_energy_and_motion": "O 87%; stretches Nb–O"}, {"frequency_cm-1": 685, "symmetry": "Ag", "area_percent_of_strongest": null, "kinetic_energy_and_motion": "O 96%; stretches Nb–O"}, {"frequency_cm-1": 759, "symmetry": "Ag", "area_percent_of_strongest": null, "kinetic_energy_and_motion": "O 100%; stretches Nb–O"}], "optical_modes_by_where_symmetry_allows_them": {"Raman": "15Ag + 12Bg", "infrared": "11Au + 16Bu"}, "mean_electronic_permittivity_in_PBEsol": null}, "ground_state": {"method": "r²SCAN", "program": "dft", "energy_above_hull_meV_per_atom": 17, "magnetic_order": "antiferromagnetic"}, "notes_on_the_results": {"notes": ["By the unsettled areas, the line of largest area, at 289 cm⁻¹ and of symmetry Ag, has an efficiency of 40432834 × 10⁻⁹ per cm and steradian, and 58% of the area of all the lines. Together, they have 69445613 × 10⁻⁹ per cm and steradian.", "In the vibration at 289 cm⁻¹, with the largest move of an atom taken as 0.1 Å, the first-order changes of length include −0.01 to +0.02 Å for Nb–O (1.95 to 2.09 Å long, and changing most at 2.01) and −0.08 to +0.06 Å for Y–O (2.25 to 2.46 Å long, and changing most at 2.39).", "For the three strongest lines by the unsettled areas, the sites with at least 15% of the kinetic energy are: Nb (48%) in the Ag line at 289 cm⁻¹; Y2 (41%), Y3 (19%) and O1 (17%) in the Ag line at 247 cm⁻¹; O2 (72%) in the Ag line at 511 cm⁻¹. An element's sites are numbered in the structure's order.", "With a least direct gap of only 0.36 eV in PBEsol, the Raman strengths are rough, and in our test a gap of 1.2 eV gave ZnO the wrong strongest line. They grow fast as a gap narrows, so any error in the gap shows in them, and a laser of 2.33 eV that is near the real gap, or above it, gives other strengths, by resonance.", "A separate calculation of its harmonic spectrum, by frozen waves, found no imaginary mode at its own wavevectors.", "The remaining notes are on the crystal's structure and ground state.", "Where a spin is spread over several atoms, as here, the gap in r²SCAN was typically about half of HSE06's in our tests."]}, "run_times": {"this_property": ["r²SCAN finite-difference Γ-point phonons with their ground state (38 atoms, 60 k-points, spin-polarised): 69 min on 16 vCPUs (AMD EPYC).", "PBEsol single point, 2 runs (38 atoms, spin-polarised): 10 s (24 k-points) and 41 s (80 k-points) on 16 vCPUs (AMD EPYC).", "PBEsol DFPT Raman tensors and χ⁽²⁾ with their ground state (38 atoms, 36 k-points, 288-point k-mesh for the field's response in a reduced basis, spin-polarised): 4.3 h on 32 vCPUs (Intel Xeon).", "PBEsol single point with band energies, 3 runs (38 atoms, 80 k-points, spin-polarised): from 53 s (bands at 45 k-points) to 90 s (bands at 93 k-points) on 16 vCPUs (AMD EPYC), summing to 3.7 min.", "Together these used 158 vCPU-hours."]}}